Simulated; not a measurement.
{"formula": "Rb2CuV2O4(PO4)2", "space_group": "P2_1/c", "property": "dielectric response", "method": {"name": "r²SCAN finite displacements for the vibrations and the Born charges, by forces and Berry phases, and HSE06 perturbation theory for the electronic permittivity, at 0 K, in its magnetic order", "program": "dft", "known_error": "In our tests of this method on magnetic insulators in which HSE06 gave a value, most of them with a U, the electronic permittivity was typically 5% from the measured one (12 crystals, whose mean errors reached 10%), and the static one typically 7% (15, many measured at room temperature, whose mean errors reached 21%)."}, "notes": ["Perturbation theory here doesn't take r²SCAN with spin, so the electronic permittivity is HSE06's, on the same structure.", "The indices and the reflectance, at normal incidence, hold well below the gap and above the vibrations, and the polarisability is by Clausius and Mossotti's relation. A single permittivity is a mean over directions, and the single index and the reflectance follow from the mean electronic permittivity. The principal indices are listed lowest first, and the birefringence is their spread.", "Tensors have x along a and y in the plane of a and b, and a Born tensor is that of the atom at its site's listed position, with a row for each direction of the field. An element's sites are numbered in the structure's order.", "The listed frequencies are harmonic, at Γ and transverse, with each degenerate set given once. Stability away from Γ wasn't calculated.", "The remaining notes are on the crystal's structure and ground state.", "r²SCAN can choose the wrong magnetic order, or give one to a crystal that really has none."], "caution": "The crystal's structure or ground state is in some doubt; see the notes after the results.", "structure": {"cell": {"a": 4.965, "b": 11.406, "c": 9.558, "beta": 94.31}, "sites": [["Rb", "4e", 0.07, 0.1335, 0.3923], ["Cu", "2a", 0, 0, 0], ["V", "4e", 0.4442, 0.6106, 0.7534], ["P", "4e", 0.4878, 0.6407, 0.4223], ["O", "4e", 0.1279, 0.6203, 0.7814], ["O", "4e", 0.1871, 0.6144, 0.3966], ["O", "4e", 0.3368, 0.0332, 0.1156], ["O", "4e", 0.4083, 0.0181, 0.6374], ["O", "4e", 0.4324, 0.1715, 0.923], ["O", "4e", 0.4289, 0.2429, 0.1692]], "relaxed_in": "r²SCAN", "starting_structure": "a measured one from the Crystallography Open Database"}, "values": {"static_permittivity": 8.05, "electronic_permittivity": 2.88, "ionic_permittivity": 5.16, "refractive_index": 1.7, "principal_refractive_indices": [1.67, 1.71, 1.712], "birefringence": 0.042, "reflectance_below_the_gap": 0.067, "electronic_polarisability_Å3_per_formula_unit": 24.8, "static_permittivity_tensor": [[6.29, 0, 0.24], [0, 10.1, 0], [0.24, 0, 7.75]], "electronic_permittivity_tensor": [[2.9, 0, 0.06], [0, 2.93, 0], [0.06, 0, 2.82]], "born_charges_e": [{"site": "Rb", "mean": 1.33, "tensor": [[1.3, -0.01, 0.04], [0.1, 1.31, 0.13], [0.07, 0.07, 1.36]]}, {"site": "Cu", "mean": 1.86, "tensor": [[2.8, -0.48, 0.3], [-0.3, 1.36, 0.38], [0.19, 0.27, 1.42]]}, {"site": "V", "mean": 3.65, "tensor": [[3.08, -0.07, 0.27], [0.26, 4.36, 0.72], [0.39, 0.85, 3.53]]}, {"site": "P", "mean": 4.03, "tensor": [[3.66, -0.62, -0.17], [0.53, 4.42, -0.69], [-0.46, -0.37, 4.01]]}, {"site": "O1", "mean": -1.19, "tensor": [[-2.12, 0.06, 0.16], [0.11, -0.76, -0.24], [-0.01, -0.23, -0.68]]}, {"site": "O2", "mean": -1.6, "tensor": [[-2.31, -0.43, 0.04], [-0.68, -1.36, 0.16], [0.1, 0.19, -1.12]]}, {"site": "O3", "mean": -1.81, "tensor": [[-1.72, -0.67, -0.09], [-0.45, -2.27, 0.51], [0.01, 0.53, -1.45]]}, {"site": "O4", "mean": -1.35, "tensor": [[-1.08, -0.55, -0.74], [-0.49, -1.59, -0.6], [-0.57, -0.42, -1.38]]}, {"site": "O5", "mean": -1.9, "tensor": [[-1.13, 0.17, 0.23], [0.26, -1.41, -0.07], [0.26, 0, -3.17]]}, {"site": "O6", "mean": -2.09, "tensor": [[-1.07, -0.12, 0.11], [0.05, -3.39, -1.4], [0.11, -1.54, -1.81]]}], "infrared_active_frequencies_cm-1": [53, 56, 59, 63, 67, 87, 94, 97, 100, 101, 110, 125, 125, 147, 160, 170, 173, 211, 223, 226, 233, 255, 255, 272, 273, 286, 289, 300, 315, 340, 347, 355, 358, 421, 436, 456, 475, 534, 547, 577, 579, 588, 604, 632, 634, 938, 942, 952, 969, 971, 985, 991, 1002, 1026, 1051, 1093, 1110], "permittivity_that_each_adds": [0.5, 0.0, 0.43, 0.01, 0.69, 0.01, 0.32, 0.17, 0.09, 0.03, 0.06, 0.06, 0.12, 0.0, 0.01, 0.02, 0.03, 0.01, 0.02, 0.0, 0.01, 0.29, 0.02, 0.6, 0.03, 0.01, 0.15, 0.03, 0.41, 0.09, 0.02, 0.0, 0.03, 0.0, 0.02, 0.09, 0.03, 0.02, 0.0, 0.0, 0.03, 0.01, 0.02, 0.04, 0.0, 0.03, 0.03, 0.11, 0.07, 0.03, 0.15, 0.01, 0.03, 0.08, 0.03, 0.01, 0.02], "other_optical_frequencies_cm-1": [41, 50, 53, 67, 71, 82, 88, 96, 99, 119, 127, 131, 143, 155, 170, 186, 189, 203, 229, 231, 252, 274, 283, 283, 300, 328, 337, 338, 358, 374, 395, 426, 458, 469, 469, 479, 552, 571, 606, 608, 631, 636, 946, 949, 965, 967, 979, 983, 995, 1004, 1021, 1075, 1095, 1141], "highest_polar_longitudinal_frequency_cm-1": 1143}, "ground_state": {"method": "r²SCAN", "program": "dft", "energy_above_hull_meV_per_atom": 0, "magnetic_order": "ferromagnetic", "kind_of_order_is_decided_in_this_method": false}, "notes_on_the_results": {"notes": ["Of the 5.16 that the ions add to the mean permittivity, 0.69 comes from the vibration at 67 cm⁻¹ (kinetic energy 69% Rb and 16% O), 0.60 from that at 272 cm⁻¹ (52% O and 41% V) and 0.50 from that at 53 cm⁻¹ (73% Rb and 14% O). The polar vibrations' mean frequency, weighted by what each adds and taken over inverse squares, is 96 cm⁻¹.", "The lowest optical vibration's kinetic energy is 59% O, 19% V and 11% Rb, and the highest one's 64% O and 36% P.", "The structure's symmetry forbids piezoelectricity.", "For comparison, the crystal was relaxed again and calculated wholly in PBEsol, with a U of 7 eV on Cu and 2.4 eV on V. Its volume there is 0.6% larger. Its gap on the k-mesh is then 1.87 eV. That gives a mean electronic permittivity of 3.25 and a static one of 8.86, with the lowest vibration at 40 cm⁻¹. That relaxation, and any run in PBEsol with phonons or Berry phases, count in this record's times, but not in its values.", "The remaining notes are on the crystal's structure and ground state.", "The magnetic order is undecided, since the lowest states are too close to rank with confidence.", "Without a U, the gap in r²SCAN of a compound with moments on an open d shell can be several times too narrow."]}, "run_times": {"this_property": ["r²SCAN finite-difference Γ-point phonons with their ground state (38 atoms, 36 k-points, spin-polarised): 42 min on 16 vCPUs (Intel Xeon).", "r²SCAN single point with Berry-phase polarisation, 58 runs (38 atoms, 54 k-points, spin-polarised): 36 s to 2.3 min each on 16 vCPUs (Intel Xeon), summing to 83 min.", "HSE06 single point (38 atoms, 8 k-points, spin-polarised): 91 s on 16 vCPUs (Intel Xeon).", "HSE06 DFPT permittivity and Born charges with their ground state (38 atoms, 8 k-points, further k-points of its own for the field's response, spin-polarised): 17 min on 32 vCPUs (Intel Xeon).", "PBEsol+U single point, 2 runs (38 atoms, 20 k-points, spin-polarised): 55 to 57 s each on 4 vCPUs (Intel Xeon).", "PBEsol+U single point (38 atoms, 72 k-points, spin-polarised): 24 s on 16 vCPUs (AMD EPYC).", "PBEsol+U search for the lowest filling of the orbitals (38 atoms, 6 k-points, spin-polarised, light settings): 2.3 min on 4 vCPUs (Intel Xeon).", "PBEsol+U relaxation (38 atoms, 20 k-points, spin-polarised, 8 steps): 31 s on 16 vCPUs (AMD EPYC).", "PBEsol+U single point with band energies, 3 runs (38 atoms, 72 k-points, spin-polarised): from 22 s (bands at 10 k-points) to 45 s (bands at 71 k-points) on 16 vCPUs (AMD EPYC), summing to 1.8 min.", "PBEsol+U DFPT Γ-point phonons, permittivity and Born charges with their ground state (38 atoms, 36 k-points, further k-points of its own for the field's response, spin-polarised): 11 min on 16 vCPUs (Intel Xeon).", "Together these used 47 vCPU-hours."]}}